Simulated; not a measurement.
{"step": "Al(N(CH3)2)Cl2* → AlCl2* + N(CH3)2*", "face": "Al₃Ta(110)", "about": "Part of a network of reactions for the thermal atomic layer deposition of Al3Ta on itself. The slab was cut from the crystal at rev-vdW-DF2's lattice (a = 3.846, c = 8.550 Å), and is 8.1 Å thick, with its lowest 57% of atoms held and Al outermost. In rev-vdW-DF2 it had the lowest surface energy of 23 endings of 9 low-index faces that aren't polar, each in its smallest cell, at chemical potentials midway between those of the film's equilibria with its two neighbouring solids. In rev-vdW-DF2's tests of this slab with Cl, CO and an adatom, a finer k-mesh than the energies' moved an energy of adsorption by up to 0.01 eV (0.7%), a wider cell (where the site was the same) by 0.01 eV (0.6%), and more held layers by 0.04 eV (2.3%), where the percentages are of those energies' mean size.", "method": "Plane-wave PAW DFT in our DFT code. rev-vdW-DF2 made the structures and vibrations, from starts that learned potentials proposed, and r²SCAN+rVV10, optB88-vdW and RPBE are single points on those structures. optB88-vdW is close kin to rev-vdW-DF2, so their agreement shows little, and RPBE has no dispersion, so it binds large fragments too weakly. A star marks what is adsorbed. Each fragment is alone in its cell on a clean face, where a film that grows is crowded and rough. Energies are electronic, with no zero-point energy unless they say so. The slab is Al66Ta18, with its lowest 48 atoms held, in a cell of 1.40 nm² by 25 Å, with a dipole correction. Its k-mesh is 2×2 shifted for structures and 3×3 for energies, which are extrapolated from a Gaussian smearing of 0.2 eV. Each energy had a search for lower electronic states. rev-vdW-DF2's also tested for a magnet, and the other methods have spin only where it found one. Wavenumbers are with the slab held still, so by the reduced mass the stretch of a bond to one of its atoms is too low, by up to about half where that atom is much the lighter. Reactants and products are each at their lowest found, and apart, from runs that aren't among those timed here. Free molecules and solids were relaxed in rev-vdW-DF2 too, in cells and meshes of their own, and each method has one cutoff for them and the slab. Atoms count as bonded within 1.22 times the sum of their covalent radii plus 0.1 Å, and hollows of different stacking aren't told apart.", "search": "The learned potential PET-MAD began 18 scans and 40 guesses with the bonds half made, and refined the lowest, which it also tried at 24 other places. Another learned potential climbed from 32 copies of the lowest tops. DFT tried 3 of the lowest paths, and a lower one may exist. Moves between sites and conformers are taken to be faster than the step. One calculator jumped between all these structures, which is the likely cause of any warning on its trajectory's energy.", "known_errors": ["Against 15 barriers of small molecules on Ru, Rh, Ir and NiAl, derived from measurements (three are those of functionals that match molecular beams, one of them RPBE), the mean absolute error was 0.41 eV (46% of the mean size) in rev-vdW-DF2, 0.50 (55%) in r²SCAN+rVV10, 0.35 (39%) in optB88-vdW and 0.16 (18%) in RPBE. On average rev-vdW-DF2 put the 7 from the gas 0.56 eV (77%) too low, the 5 splittings on the surface 0.29 eV (31%) too low and the 3 recombinations 0.28 eV (22%) too high. In rev-vdW-DF2, 29 differences between them of over 0.2 eV (0.87 on average) were 58% off, and 86% had the right sign. So rev-vdW-DF2 missed our pass mark (0.2 eV and 25%, with differences under 50% off and 85% right in sign). RPBE met it. Trends between faces are barely tested. No measured case had a halogen, a precursor or a large ligand, or was on Mo or a silicide.", "In all 26 whole reactions that were checked against tabulated enthalpies (of metal halides, carbonyls and RuO₄), all four methods put the way from the gaseous precursor to the film too far uphill, by a mean 1.6 to 1.9 eV a molecule (47% to 57% of the mean size). Their spread doesn't show this error, and how it's shared among the steps is unknown.", "A random 162 steps were searched again on PET-MAD alone, about three times as hard and from another seed. In rev-vdW-DF2 its top was over 0.1 eV lower (about 14% of a typical barrier) in 24, and that much higher in 11. Only 10 of the lower ones were converged saddles that lead to the products, and those were at most 0.5 eV lower.", "As a test of the program alone, VASP made r²SCAN+rVV10 single points on the same structures for 1099 steps of smaller fragments without spin. Its barriers differed from our DFT code's by a mean 0.004 eV (0.6% of their mean size), and by at most 0.03."], "outcome": "The top is a saddle that was converged on DFT's forces, with a negative curvature along its mode. DFT relaxations from its two sides gave the structures before and after it. Those could stop at 0.05 eV/Å, so either may be a shelf and no true minimum.", "top_above_the_reactants_eV": {"rev-vdW-DF2": 1.14, "r²SCAN+rVV10": 1.24, "optB88-vdW": 1.16, "RPBE": 1.07, "range": "0.17 eV, 15% of their mean size (0.10 eV without RPBE)"}, "top_above_the_free_molecule_eV": {"rev-vdW-DF2": -1.6, "r²SCAN+rVV10": -1.67, "optB88-vdW": -1.58, "RPBE": -0.45, "range": "1.22 eV, 92% of their mean size (0.09 eV without RPBE)", "signs": "agree"}, "reaction_energy_eV": {"rev-vdW-DF2": 0.66, "r²SCAN+rVV10": 0.76, "optB88-vdW": 0.7, "RPBE": 0.51, "range": "0.25 eV, 38% of their mean size (0.10 eV without RPBE)", "signs": "agree"}, "rates": {"about": "By transition-state theory, at kT/h over the highest in free energy of the top and the two sides, with no tunnelling, diffusion or count of equivalent paths. Where two fragments meet, a constant is per site, and is to be multiplied by both coverages. The adsorbate's atoms vibrate harmonically on a rigid slab, with imaginary modes and those under 50 cm⁻¹ raised to that, which understates the entropy of what is loosely bound.", "°C": [200, 300, 400], "forward": {"rev-vdW-DF2_zero_point_change_to_the_top_eV": -0.05, "rev-vdW-DF2_prefactor_over_the_top_at_300_°C_per_s": "2.1e+13", "log10_rate_constant_per_s": {"rev-vdW-DF2": [1.6, 3.7, 5.2], "r²SCAN+rVV10": [0.5, 2.8, 4.4], "optB88-vdW": [1.4, 3.6, 5.0], "RPBE": [2.3, 4.3, 5.7], "range": [1.8, 1.5, 1.3], "range_without_RPBE": [1.1, 0.9, 0.8]}}, "backward": {"rev-vdW-DF2_zero_point_change_to_the_top_eV": -0.02, "rev-vdW-DF2_prefactor_over_the_top_at_300_°C_per_s": "3.4e+12", "log10_rate_constant_per_s": {"rev-vdW-DF2": [7.7, 8.5, 9.1], "r²SCAN+rVV10": [7.6, 8.5, 9.1], "optB88-vdW": [7.9, 8.7, 9.3], "RPBE": [6.7, 7.8, 8.5], "range": [1.2, 0.9, 0.8], "range_without_RPBE": [0.3, 0.2, 0.2]}}, "from_the_gas": {"about": "Of an ideal gas that is trapped at every collision, and then either leaves or takes this step, on 15 sites a nm².", "collisions_per_site_and_s_at_10_Pa": [6800.0, 6200.0, 5700.0], "log10_chance_per_collision": {"rev-vdW-DF2": [0.0, 0.0, 0.0], "r²SCAN+rVV10": [0.0, 0.0, 0.0], "optB88-vdW": [0.0, 0.0, 0.0], "RPBE": [-0.7, -1.3, -1.7], "range": [0.7, 1.3, 1.7], "range_without_RPBE": [0.0, 0.0, 0.0]}}}, "in_rev-vdW-DF2": {"apart": {"Al(N(CH3)2)Cl2*": "Al to 4 Al and 1 Ta; N to 1 Al; Cl to 1 Al", "AlCl2*": "Al to 4 Al and 1 Ta; Cl to 1 Al", "N(CH3)2*": "N to 2 Al"}, "along_the_path": {"before": {"eV_against_the_top_on_the_structures_mesh": -1.13, "parting_Al1–N6_Å": 1.99, "bonded": "Al to 4 Al and 1 Ta; N to 1 Al; Cl to 1 Al"}, "top": {"eV_against_the_top_on_the_structures_mesh": 0.0, "parting_Al1–N6_Å": 2.94, "bonded": "Al to 4 Al and 1 Ta; N to 1 Al; Cl to 1 Al"}, "after": {"eV_against_the_top_on_the_structures_mesh": -0.48, "parting_Al1–N6_Å": 3.72, "bonded": "Al to 4 Al and 1 Ta; N to 2 Al; Cl to 1 Al"}}, "at_the_top": {"bonds_to_the_slab_Å": {"Al1–Ta(s)": [2.62], "Al1–Al(s)": [2.87, 2.94, 2.94, 2.97], "N6–Al(s)": [1.91], "Cl11–Al(s)": [2.53]}, "own_bonds_Å": {"C2–N6": 1.46, "N6–C7": 1.47, "Al1–Cl11": 2.29, "Al1–Cl12": 2.17}, "bader_charge_e": -1.19, "bader_charges_e": {"Al1": 1.27, "C2": 0.32, "N6": -1.4, "C7": 0.31, "Cl11": -0.86, "Cl12": -0.82}, "work_function_eV": {"clean": 4.01, "with_it": 4.13}, "d_band_centre_of_the_bonded_atoms_when_clean_eV": 0.47, "largest_move_of_a_slab_atom_Å": 0.17, "wavenumbers_cm-1": "177i 37 58 66 82 116 142 151 158 175 201 213 230 265 328 363 464 481 911 1035 1067 1112 1119 1218 1387 1408 1411 1425 1438 1464 2861 2876 2904 2926 2974 2992", "structure_Å": "Al1 0.00 0.00 1.41; C2 2.87 -0.90 2.65; H3 2.30 -0.56 3.54; H4 3.84 -1.27 3.02; H5 3.07 -0.03 2.01; N6 2.16 -1.94 1.91; C7 1.95 -3.11 2.77; H8 1.51 -3.94 2.20; H9 2.90 -3.46 3.20; H10 1.26 -2.86 3.60; Cl11 0.89 1.81 2.51; Cl12 -1.17 -1.05 2.91; Ta(s) 0.01 0.01 -1.21; Al(s) 1.45 -2.13 0.15; Al(s) -1.40 2.17 -0.07; Al(s) -1.39 -2.17 -0.01; Al(s) 1.42 2.20 0.07"}}, "notes": ["No barrier was sought between the gas and its adsorbed state."], "run_times": ["a search for a fragment's poses with the learned potential PET-MAD (96 atoms): 848 s on 16 vCPUs (AMD EPYC).", "a search for a step's saddles with the learned potential PET-MAD (96 atoms): 1,409 s on 16 vCPUs (Intel Xeon).", "rev-vdW-DF2 search for a saddle and its ends in our DFT code, with the learned potential PET-MAD choosing the steps, 2 runs (96 atoms): 473 to 1,196 s each on 16 vCPUs (AMD EPYC, Intel Xeon).", "rev-vdW-DF2 relaxation of a slab in our DFT code (84 atoms): 35 s on 16 vCPUs (AMD EPYC).", "rev-vdW-DF2 single point on a slab in our DFT code, with a search for lower electronic states, 3 runs (84 to 96 atoms): 18 to 674 s each on 16 vCPUs (AMD EPYC, Intel Xeon).", "r²SCAN+rVV10 single point on a slab in our DFT code, with a search for lower electronic states, 2 runs (84 to 96 atoms): 126 to 302 s each on 16 vCPUs (AMD EPYC, Intel Xeon).", "optB88-vdW single point on a slab in our DFT code, with a search for lower electronic states, 2 runs (84 to 96 atoms): 29 to 52 s each on 16 vCPUs (AMD EPYC).", "RPBE single point on a slab in our DFT code, with a search for lower electronic states, 2 runs (84 to 96 atoms): 28 to 46 s each on 16 vCPUs (AMD EPYC).", "searches for saddles and their ends with a learned potential, and not DFT (96 atoms): 15 s on one shared H100.", "rev-vdW-DF2 force constants of an adsorbate by finite differences in our DFT code, 2 runs (96 atoms): 556 to 1,628 s each on 16 vCPUs (AMD EPYC, Intel Xeon)."]}